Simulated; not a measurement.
{"formula": "Li2CaYF8", "space_group": "I-4", "property": "relaxed structure and formation energy", "method": {"name": "r²SCAN", "program": "dft", "known_error": "On oxides and halides in our tests, it missed measured formation enthalpies by 0.07 eV per atom and volumes by 1% on average. Its competing phases and elements may have used any of our builds. Put on one zero, their energies agreed within 0.13 meV per atom in nine of ten, but about one magnetic run in fifty ended in another state."}, "notes": ["A learned potential took the relaxation's first steps, and DFT finished it. No distortion of lower symmetry was looked for, except any that an order of spins or orbitals brings, so the crystal may be unstable against one.", "The hull is built from a list of measured and predicted phases of these elements, in the same method. Most of those were relaxed by a learned potential and then loosely by DFT, which in a few left the potential's cell as it was.", "In our tests the cohesive energies of 22 transition metals missed by 0.4 eV per atom on average, and a compound carries its elements' errors in proportion.", "The states at the Fermi level are averaged over about 0.1 eV.", "A label such as Li1 counts that element's sites, in the structure's order.", "The formation energy is relative to bcc Li, fcc Ca, hcp Y (ferromagnetic in r²SCAN, unlike the real metal; the moments lower that metal by about 40 meV per Y atom) and F₂ molecules.", "Our list of phases has no other structure of this formula, so none was compared.", "r²SCAN can give a metal moments that are too large, or that the real one lacks, and can choose the wrong order."], "caution": "Some of these results are doubtful; see the notes after them.", "structure": {"cell": {"a": 5.19, "c": 10.812}, "sites": [["Li", "2a", 0, 0, 0], ["Li", "2c", 0, 0.5, 0.25], ["Ca", "2b", 0, 0, 0.5], ["Y", "2d", 0, 0.5, 0.75], ["F", "8g", 0.1511, 0.2773, 0.9162], ["F", "8g", 0.1637, 0.7777, 0.3273]], "relaxed_in": "r²SCAN", "before_relaxation": {"source": "a calculated one from the Alexandria database", "space_group": "I-4", "cell": {"a": 5.312, "c": 10.846}, "sites": [["Li", "2a", 0, 0, 0], ["Li", "2c", 0, 0.5, 0.25], ["Ca", "2b", 0, 0, 0.5], ["Y", "2d", 0, 0.5, 0.75], ["F", "8g", 0.155, 0.2785, 0.9161], ["F", "8g", 0.1687, 0.778, 0.3273]]}}, "values": {"formation_energy_eV_per_atom": -3.544, "energy_above_hull_meV_per_atom": 79, "cohesive_energy_eV_per_atom": 4.91, "band_gap_eV": 0.0, "states_at_fermi_level_per_eV_per_atom": 0.86, "unenhanced_sommerfeld_coefficient_mJ_per_K2_per_mol_of_atoms": 2.02, "density_g_per_cm3": 3.36, "volume_Å3_per_atom": 12.13, "magnetic_order": "ferromagnetic", "kind_of_order_is_decided_in_this_method": false, "net_moment_μB_per_formula_unit": 1.0, "dimensions_of_bonding": 3, "is_polar": false, "nearest_neighbours_Å": {"Li–F": 1.87, "Y–F": 2.25, "Ca–F": 2.33}, "neighbours": {"Li1": "4 F at 1.87 Å [LiF₄ tetrahedron, angles 104 to 122°]", "Li2": "4 F at 1.87 Å [LiF₄ tetrahedron, angles 102 to 127°]", "Ca": "8 F (4 at 2.33 and 4 at 2.35 Å) [CaF₈ triangular dodecahedron]", "Y": "8 F (4 at 2.25 and 4 at 2.28 Å) [YF₈ triangular dodecahedron]", "F1": "1 Li at 1.87 Å, 1 Y at 2.28 Å and 1 Ca at 2.33 Å", "F2": "1 Li at 1.87 Å, 1 Y at 2.25 Å and 1 Ca at 2.35 Å"}, "shortest_distances_of_other_pairs_Å": {"Li–Ca": 3.67, "Li–Y": 3.67, "Li–Li": 3.75, "Ca–Y": 3.75}, "lowest_mixture_of_other_formulas": [{"formula": "LiYF4", "space_group": "I4_1/a", "share_of_atoms": 0.5, "formation_energy_eV_per_atom": -4.058, "structure_is_from": "the Materials Project"}, {"formula": "CaF2", "space_group": "Fm-3m", "share_of_atoms": 0.25, "formation_energy_eV_per_atom": -4.245, "structure_is_from": "the Materials Project"}, {"formula": "LiF", "space_group": "Fm-3m", "share_of_atoms": 0.167, "formation_energy_eV_per_atom": -3.171, "structure_is_from": "the Materials Project"}, {"formula": "F2", "space_group": "C2/c", "share_of_atoms": 0.083, "formation_energy_eV_per_atom": -0.048, "structure_is_from": "the Materials Project"}], "energy_above_that_mixture_meV_per_atom": 79}, "notes_on_the_results": {"notes": ["Through its 4 F, each Li shares corners with 4 Ca and 4 Y. Through its 8 F, Ca shares edges with 4 Y, and corners with 8 Li. Through its 8 F, Y shares edges with 4 Ca, and corners with 8 Li.", "The magnetic order is undecided, since a rougher run with opposed spins, which are slight within the atomic spheres, ended near or below parallel spins and wasn't followed up.", "Its Fermi level lies less than 0.1 eV below a gap of about 8.8 eV, with 1 hole between them for every 12 atoms. The crystal's carriers and moments are those of holes in its anions' p bands. A functional without exact exchange spreads such holes too far, and so can a hybrid on the same symmetric structure. A real crystal would probably trap them, on single anions or in bonds between two, and not be a magnetic metal."]}, "run_times": {"relaxation_and_ground_state": ["The learned potential PET-MAD, first guess at the structure, which DFT may not use (12 atoms): 12 s on 4 vCPUs (AMD EPYC).", "r²SCAN single point, 6 runs (12 atoms): from 10 s (200 k-points, light settings) to 27 s (600 k-points) on 4 vCPUs (Intel Xeon), summing to 1.8 min.", "r²SCAN single point, 6 runs (spin-polarised): from 9 s to 26 s (both of those: 12 atoms, 200 k-points, light settings) on 16 vCPUs, summing to 96 s.", "r²SCAN relaxation (12 atoms, 245 k-points, spin-polarised, 6 steps): 17 s on 16 vCPUs (Intel Xeon).", "r²SCAN single point with band energies, 2 runs (12 atoms, 600 k-points, spin-polarised): 21 s (bands at 3 k-points) and 33 s (bands at 231 k-points) on 16 vCPUs (Intel Xeon).", "Together these used 52 vCPU-minutes."]}}